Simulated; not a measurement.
{"formula": "Ag3AuF8", "space_group": "C222", "property": "Bader charges", "method": {"name": "r²SCAN, with Bader's analysis of the density", "program": "our DFT code", "known_error": "In our tests on over 100 crystals, our DFT code's and VASP's mean charges of an element differed by 0.01 e in the median, and by about 0.3 e at most, in perchlorates, where our DFT code's match a calculation with all the electrons."}, "notes": ["Sites are numbered by element in the order of the structure's list, and are given only where an element's atoms differ by 0.05 e or more.", "A Bader charge is not an oxidation state: in a salt it's usually smaller, and in an alloy it also counts how the atoms share the space.", "Our own script averages the atoms' charges, and gives any maximum of the density on a bond between two like atoms of a non-metal or metalloid to those atoms.", "Electrons between the atoms, as in an electride, count as an atom's unless the density has a maximum there.", "The values leave out spin–orbit coupling.", "The remaining notes are on the crystal's structure and ground state.", "Without a U, r²SCAN can turn an insulating oxide or halide with moments into a metal.", "r²SCAN can give a metal moments that are too large, or that the real one lacks, and can choose the wrong order."], "structure": {"cell": {"a": 5.413, "b": 11.318, "c": 6.567}, "sites": [["Ag", "2a", 0, 0, 0], ["Ag", "4k", 0.25, 0.25, 0.7465], ["Au", "2d", 0, 0, 0.5], ["F", "4g", 0, 0.195, 0], ["F", "4h", 0, 0.2399, 0.5], ["F", "8l", 0.2511, 0.4958, 0.7112]], "relaxed_in": "r²SCAN", "starting_structure": "a calculated one from the Alexandria database"}, "values": {"mean_charges_e": {"Ag": 1.11, "Au": 1.54, "F": -0.61}, "charges_of_unlike_sites_e": {"Ag1": 1.07, "Ag2": 1.13, "F1": -0.65, "F2": -0.63, "F3": -0.58}, "mean_basin_volumes_Å3": {"Ag": 18.1, "Au": 16.2, "F": 15.2}}, "ground_state": {"method": "r²SCAN", "program": "our DFT code", "energy_above_hull_meV_per_atom": 116, "magnetic_order": "antiferromagnetic"}, "notes_on_the_results": {"notes": ["The basins leave out 5% of the cell, where the density is under 0.001 electrons per bohr³."]}, "run_times": {"this_property": ["Our DFT code, r²SCAN single point with Bader charges (24 atoms, 240 k-points, spin-polarised): 80 s on 16 vCPUs (AMD EPYC)."]}}